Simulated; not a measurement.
{"title": "A matched pair for the selective deposition of HfO₂: Hf(NMe₂)₄, with benzotriazole as the inhibitor, on W(110) and on Si₃N₄", "precursor": "Hf(NMe₂)₄ [tetrakis(dimethylamido)hafnium]", "inhibitor": "benzotriazole", "co-reactant": "H₂O [water]", "series": ["Selective deposition: each precursor, after benzotriazole, on two surfaces. The first is bare W(110), and the second is amorphous Si₃N₄ with 4.3 NH₂ and 4.3 NH per nm²", "Selective deposition: Hf(NMe₂)₄ [tetrakis(dimethylamido)hafnium], after each inhibitor, on two surfaces. The first is bare W(110), and the second is amorphous Si₃N₄ with 4.3 NH₂ and 4.3 NH per nm²"], "method": "Plane-wave PAW DFT, on periodic slabs. Learned potentials quenched any glass and proposed the poses and paths, and r²SCAN+rVV10 refined the lowest, so it gives the structures, bond lengths and charges. The other functionals' energies are single points on those structures, with hybrids only where the slab has a gap. A lower pose or path may exist, and only a few sorts of first reaction were searched. On a layer those were up to three sorts at what is left of the surface, and one attack on the inhibitor.", "known_errors": "Such calculations failed our test of whether they predict a measured selectivity. A kinetic rule, which we fixed beforehand, turned their energies into a call of growth on one surface, on the other, or with no selectivity. It was right for 22 of 50 published cases (44%), where always saying “no selectivity” is right for 25. Of the 25 selective cases it got 6 and had 3 backwards, and it called 9 of the other 25 selective. Where all the functionals agreed it was right for 19 of 38. On 24 further cases it got 11, as does that same guess. This tests the slabs, the energies and that rule together, and says nothing of any one energy's accuracy. The simpler comparisons of rates that are given here weren't tested themselves, and neither they nor the methods' agreement should be read as a forecast of whether or where a film grows. Each surface is one small, ideal patch, which is taken to stay as it is. A rate is that of the most reactive site that was found, however scarce, so a face with few such sites can seem as reactive as one with many. Steps, grain boundaries, dirt, later reactions, the precursor's decomposition in the gas and the growth of nuclei are left out, so a ratio of first steps' rates isn't a film's selectivity. This method's transition states missed our check against measurements: r²SCAN+rVV10 put 18 of 19, mostly of small molecules on silicon and metals, lower against the gas than experiments do, and was off by 0.38 eV on average (76% of their mean size, or 3.7 decades in a rate at 250 °C), and rev-vdW-DF2 by 0.30 eV (59%). A second check judged r²SCAN+rVV10's mean errors by pass marks that we fixed beforehand. Its measurements are mostly of small molecules, and its desorptions mostly of weakly bound ones, near 200 K. The 55 free-energy barriers to desorption from metals were 22% off, mostly too high, which passes, but is no better than guessing one value for all (rev-vdW-DF2 was 30% off, mostly too low, and misses). Without Au and Ag r²SCAN+rVV10's error is 32%, which would miss. The 31 on bare oxides and graphite were 18% off, which passes (rev-vdW-DF2 was 29% off, and misses). The 20 prefactors of desorption were 1.5 decades off, mostly too high, which only just passes, but is no better than guessing one value for all. The 16 free-energy barriers to a first reaction on metals were 26% off, mostly too low, which misses (rev-vdW-DF2 was 26% off, mostly too low, and misses). The 14 free-energy barriers to a layer's decomposition on metals were 51% off, mostly too high, which misses, and is no better than guessing one value for all (rev-vdW-DF2 was 50% off, and misses). The worst was four times too high, in a perfect layer that left its fragments no free site, and 3 more layers gave no value. The 10 chances that a precursor reacts at a collision were 4.2 decades off, too high in 8, which misses, and is no better than guessing one value for all (rev-vdW-DF2 was 4.0 decades off, too high in 8, and misses). About half of those references are our estimates from the dose that saturates a face, whereas the calculation is for its best site. The 12 chances that H₂ or CH₄ reacts at a collision with a metal were 1.6 decades off, too high in 12, which passes (rev-vdW-DF2 was 1.0 decades off, too high in 10, and passes). The 43 full layers' densities were 27% off, which misses. On metals the outcome was right for 42 of 43 molecules that react on heating, and 18 of 27 that leave whole, which misses. Another 5 of its slowest cases hadn't ended. No rate was checked for a precursor of Mo, Ru or Hf, on a native oxide, or for any precursor on a layer. The Si₃N₄ slab isn't in its lowest form. The values here count from the slab as it was prepared, unless they say otherwise.", "definitions": "Energies are electronic ones, in eV, with no zero-point term. A binding energy, a top and a reaction energy count from the surface and the molecule apart, and are negative where they lie lower. A reaction's top is its highest saddle, or what stands in for one, and its products may lie higher still. Its barrier is that top above the whole molecule's bound state, as it's given. No barrier was searched between that state and the gas or a path's start, so the desorption barrier is taken as the binding's size. A reaction's values are those of the site where its path was followed, and its product may lie lower at another. A table of the fastest reaction's rates takes each method's own fastest at each temperature. But on a layer each reaction's way in from the gas was followed too, and gives the top where it's the harder step. A layer's loss counts from the intact layer, with any co-reactant apart. It's that of one of the better-held molecules, so a weaker one may go sooner, and the last ones later. A method that has no value for it is given r²SCAN+rVV10's in the fates. Those and the uptakes are a freshly dosed layer's, before any co-reactant. A star marks what is bound to the surface, and ·H a molecule or ligand that has taken up a hydrogen.", "rates": {"about": "Rates are by transition-state theory, from each named method's energies on r²SCAN+rVV10's structures, with a value for each temperature. The spread is the range of the methods' logarithms. rev-vdW-DF2 and optB88-vdW are close kin, so their agreement shows little. Gases are ideal, with their translation, rigid rotation, symmetry number and spin. Calculated vibrations are r²SCAN+rVV10's harmonic ones, of the whole molecule and of the surface's light atoms that it engages. A small imaginary one counts as real, and any under 50 cm⁻¹ is raised to that. Estimated vibrations come from a rule of ours, which turns a gas's rigid motions into soft vibrations and is fitted to calculated ones, so their prefactors are only typical ones. On 919 calculated states, most of them outside that fit, it misses the free energy's thermal part by 12% on average (about 13-fold in a rate at 280 °C), and by far more with bulky ligands, so it's shifted to match a like calculated state where there is one. For a bulky precursor that is bonded or reacting on an insulator's layer, that shift instead comes from fits of ours to how tightly its structure is held, made on about 4,000 calculated states. With each face left out in turn, they miss those states' thermal part by 5% on average (about threefold in a rate at 250 °C). They're less sure in the most crowded states, and at a top that is no saddle. On a conductor's layer the same fits are used, and are less sure, since they were made on insulators. They're corrected there by half of their mean miss on the clean face, for that precursor or else for others. Every site is taken to cover 0.2 nm², to match the calculated one, to ignore its neighbours and to trap each molecule that strikes it while it's empty. Desorption follows from that by detailed balance. “At once” marks a constant over kT/h, about 10¹³ s⁻¹, where this theory fails and no spread is given. A reaction's rate is how fast an unreacted site is converted for good, if that were its only reaction. A product can fall back until its by-product leaves, or until a further step uses it up, which is assumed to take a second. Only the time that a site spends unreacted is counted, so a rate can exceed that step's. A layer's group that leaves as a molecule counts as lost only once it's in the gas. An H atom that splits off an arriving molecule on a metal is assumed not to return. The rate includes the wait for a molecule, so it can't exceed the collisions, and methods that all reach that limit may still differ on the barrier. Tunnelling, other conformers and a weakly bound molecule's free gliding are left out, so the spread isn't the whole error. These are single steps on an ideal face, and not rates of growth.", "celsius": [150, 250, 350], "pressures_Pa": {"precursor": 10, "inhibitor": 100, "co-reactant": 100}}, "surfaces": {"W(110)": {"is": "bare W(110)", "work_function_eV": {"r²SCAN+rVV10": 4.99}}, "Si₃N₄": {"is": "amorphous Si₃N₄ with 4.3 NH₂ and 4.3 NH per nm²", "note": "This is one patch of 1.2 nm² of one glass, whose sites differ from each other and from other patches'. Its top has tetrahedra that share an edge, which may be unusually reactive.", "slab's_band_edges_from_the_vacuum_eV": {"r²SCAN+rVV10": {"highest_filled": -4.53, "lowest_empty": -0.76}, "HSE06-D3(BJ)": {"highest_filled": -5.15, "lowest_empty": -0.75}}}}, "precursor_on_the_clean_surfaces": {"W(110)": {"whole_molecule": {"held_by": "3 bonds between its Hf and the face's W and 3 bonds between its N and the face's W", "shortest_distances_Å": {"its Hf to the face's W": 2.97, "its N to the face's W": 2.3}, "its_most_stretched_bond": "Hf–N, by 7%", "bader_charge_of_the_bound_molecule_e": -0.37, "binding_energy_eV": {"r²SCAN+rVV10": -4.02, "rev-vdW-DF2": -3.41, "optB88-vdW": -3.36, "spread": "0.66 eV (16%)"}, "vibrations": "calculated", "desorption": {"log10_prefactor_per_second_at_250_C": 23.8, "log10_rate_constant_per_second": {"r²SCAN+rVV10": [-23.7, -14.6, -8.5], "rev-vdW-DF2": [-16.6, -8.8, -3.6], "optB88-vdW": [-15.9, -8.3, -3.2], "spread": [7.8, 6.3, 5.3]}}}, "fastest_reaction_by_r²SCAN+rVV10_at_250_C": {"equation": "Hf(NMe₂)₄ → C₈H₂₃HfN₄* + H*, by C–H scission", "sort": "scission of one of its C–H bonds", "lengths_at_its_top_Å": {"C–H, parting": 1.48}, "bader_charge_of_the_gas's_atoms_at_its_end_e": -1.24, "reaction_energy_eV": {"r²SCAN+rVV10": -4.89, "rev-vdW-DF2": -4.13, "optB88-vdW": -3.96, "spread": "0.93 eV (19%)"}, "vibrations": "calculated", "log10_prefactor_per_second_at_250_C": 13.2}, "other_reactions": [{"equation": "Hf(NMe₂)₄ → Hf(NMe₂)₃* + NMe₂*", "doubts": ["Some of these results are doubtful; see the notes after them."], "r²SCAN+rVV10": {"reaction_energy_eV": -4.24}, "notes_on_the_results": {"doubts": ["At 250 °C its product mostly falls back.", "One of its bonds parts where no saddle was located, so its saddle is that of another stage."]}}]}, "Si₃N₄": {"doubts": ["Some of these results are doubtful; see the notes after them."], "whole_molecule": {"held_by": "1 bond between its N and the face's Si and 2 bonds between its Hf and the face's N", "shortest_distances_Å": {"its N to the face's Si": 1.94, "its Hf to the face's N": 2.43}, "its_most_stretched_bond": "Hf–N, by 20%", "bader_charge_of_the_bound_molecule_e": -0.08, "binding_energy_eV": {"r²SCAN+rVV10": -1.25, "rev-vdW-DF2": -0.98, "optB88-vdW": -1.29, "HSE06-D3(BJ)": -1.34, "ωB97M-V": -1.46, "spread": "0.48 eV (38%)"}, "vibrations": "calculated", "desorption": {"log10_prefactor_per_second_at_250_C": 23.6, "log10_rate_constant_per_second": {"r²SCAN+rVV10": [10.5, 13.0, "at once"], "rev-vdW-DF2": ["at once", "at once", "at once"], "optB88-vdW": [9.9, 12.6, "at once"], "HSE06-D3(BJ)": [9.3, 12.1, "at once"], "ωB97M-V": [7.9, 10.9, 13.0]}}}, "fastest_reaction_by_r²SCAN+rVV10_at_250_C": {"equation": "N–H* + Hf(NMe₂)₄ → N–Hf(NMe₂)₃* + HNMe₂", "doubts": ["Some of these results are doubtful; see the notes after them."], "sort": "exchange of its NMe₂ with the face's N–H", "lengths_at_its_top_Å": {"N–H, parting": 1.32, "H–N, forming": 1.27, "Hf–N, forming": 2.56}, "reaction_energy_with_the_by_product_in_the_gas_eV": {"r²SCAN+rVV10": -0.33, "rev-vdW-DF2": -0.21, "optB88-vdW": -0.4, "HSE06-D3(BJ)": -0.52, "ωB97M-V": -0.39, "spread": "0.31 eV (94%)"}, "the_same_with_the_product_settled_to_a_lower_form_which_the_rates_do_not_use_eV": {"r²SCAN+rVV10": -1.11, "rev-vdW-DF2": -0.92, "optB88-vdW": -1.14, "HSE06-D3(BJ)": -1.28, "ωB97M-V": -1.27, "spread": "0.36 eV (32%)"}, "desorption_barrier_of_the_by_product_eV": {"r²SCAN+rVV10": 0.65, "rev-vdW-DF2": 0.51, "optB88-vdW": 0.64, "HSE06-D3(BJ)": 0.53, "ωB97M-V": 0.73, "spread": "0.22 eV (34%)"}, "vibrations": "calculated", "log10_prefactor_per_second_at_250_C": 13.1, "notes_on_the_results": {"doubts": ["A neighbouring proton served, and at the path's end its group hasn't got the reacting group's own in return.", "On its path the molecule comes near its periodic image, so the values include that contact."]}}, "other_reactions": [{"equation": "Hf(NMe₂)₄ → HfC₈H₂₄N₄*, with new covalent bonds, with further changes of bonds", "doubts": ["Some of these results are doubtful; see the notes after them."], "r²SCAN+rVV10": {"reaction_energy_eV": -2.14}, "notes_on_the_results": {"doubts": ["Bonds other than its own changed too, and the energies include that.", "Its reaction energy is that of a lower form of the product, to which no way was calculated."]}}], "notes_on_the_results": {"doubts": ["The bound molecule has a bond far longer than in the gas (Hf–N, by 20%), so it's only loosely called whole."]}}}, "inhibitor_on_the_clean_surfaces": {"W(110)": {"whole_molecule": {"held_by": "8 bonds between its C and the face's W and 4 bonds between its N and the face's W", "shortest_distances_Å": {"its C to the face's W": 2.2, "its N to the face's W": 2.17}, "its_most_stretched_bond": "N–N, by 13%", "bader_charge_of_the_bound_molecule_e": -1.95, "binding_energy_eV": {"r²SCAN+rVV10": -4.29, "rev-vdW-DF2": -3.74, "optB88-vdW": -3.42, "spread": "0.87 eV (20%)"}, "vibrations": "calculated", "desorption": {"log10_prefactor_per_second_at_250_C": 19.8, "log10_rate_constant_per_second": {"r²SCAN+rVV10": [-32.0, -22.1, -15.4], "rev-vdW-DF2": [-25.4, -16.8, -10.9], "optB88-vdW": [-21.7, -13.7, -8.4], "spread": [10.3, 8.4, 7.0]}}}, "fastest_reaction_by_r²SCAN+rVV10_at_250_C": {"equation": "benzotriazole → C₆H₅N₃*, with its ring open", "sort": "scission of its N–N bond", "lengths_at_its_top_Å": {"N–N, parting": 1.84}, "bader_charge_of_the_gas's_atoms_at_its_end_e": -2.5, "vibrations": "calculated", "log10_prefactor_per_second_at_250_C": 13.3}, "other_reactions": [{"equation": "benzotriazole → C₆H₄N₃* + H*, by C–H scission"}]}, "Si₃N₄": {"whole_molecule": {"held_by": "1 hydrogen bond between its H and the face's N and 1 hydrogen bond between its N and the face's H", "shortest_distances_Å": {"its H to the face's N": 1.96, "its N to the face's H": 2.17}, "bader_charge_of_the_bound_molecule_e": -0.03, "binding_energy_eV": {"r²SCAN+rVV10": -1.09, "rev-vdW-DF2": -1.03, "optB88-vdW": -1.2, "HSE06-D3(BJ)": -1.16, "ωB97M-V": -1.14, "spread": "0.17 eV (16%)"}, "vibrations": "calculated", "desorption": {"log10_prefactor_per_second_at_250_C": 17.1, "log10_rate_constant_per_second": {"r²SCAN+rVV10": [5.5, 7.7, 9.2], "rev-vdW-DF2": [6.1, 8.2, 9.7], "optB88-vdW": [4.1, 6.7, 8.3], "HSE06-D3(BJ)": [4.5, 7.0, 8.6], "ωB97M-V": [4.8, 7.2, 8.8], "spread": [2.0, 1.5, 1.4]}}}, "fastest_reaction_by_r²SCAN+rVV10_at_250_C": {"equation": "NH₂* + benzotriazole → C₆H₄N₃* + NH₃", "doubts": ["Some of these results are doubtful; see the notes after them."], "sort": "condensation of its N–H with the face's N–H group", "lengths_at_its_top_Å": {"N–H, parting": 2.52, "H–N, forming": 1.01, "Si–N, forming": 1.85}, "desorption_barrier_of_the_by_product_eV": {"r²SCAN+rVV10": 0.53, "rev-vdW-DF2": 0.49, "optB88-vdW": 0.54, "HSE06-D3(BJ)": 0.54, "ωB97M-V": 0.52, "spread": "0.05 eV (9%)"}, "vibrations": "calculated", "log10_prefactor_per_second_at_250_C": 12.9, "notes_on_the_results": {"doubts": ["Its saddle is very loose, or another motion's."]}}, "other_reactions": [{"equation": "benzotriazole → C₆H₄N₃* + H*, by N–H scission, opening one of the face's Si–N bonds", "notes_on_the_results": {"doubts": ["At 250 °C its product mostly falls back."]}}]}}, "inhibitor_layers": {"W(110)": {"form": "a layer of C₆H₅N₃ from benzotriazole, held by N–W and C–W bonds (benzotriazole → C₆H₅N₃*)", "molecules_in_the_cell": 3, "molecules_per_nm2": 2.0, "height_Å": 3.4, "bonds_to_the_face": {"C–W": {"for_each_molecule": 7.0, "mean_Å": 2.44}, "N–W": {"for_each_molecule": 6.0, "mean_Å": 2.15}}, "share_of_the_face_hidden_from_above": 0.83, "widest_opening_from_above_Å": 2.2, "widest_opening_with_one_missing_Å": 6.3, "energy_of_adding_the_first_eV": {"r²SCAN+rVV10": -6.11, "rev-vdW-DF2": -5.5, "optB88-vdW": -5.25, "spread": "0.86 eV (14%)"}}, "Si₃N₄": {"form": "a layer of C₆H₄N₃ from benzotriazole, held by N–Si bonds, in place of some of the face's NH₂ (benzotriazole + NH₂* → C₆H₄N₃* + NH₃)", "molecules_in_the_cell": 4, "molecules_per_nm2": 3.4, "height_Å": 5.2, "bonds_to_the_face": {"N–Si": {"for_each_molecule": 1.0, "mean_Å": 1.82}}, "hydrogen_bonds": {"the face's N–H to its N": {"for_each_molecule": 1.0, "mean_Å": 2.01}}, "share_of_the_face_hidden_from_above": 0.81, "widest_opening_from_above_Å": 2.6, "widest_opening_with_one_missing_Å": 3.7, "face's_protons_left_in_the_cell": {"N–H": 7}, "energy_of_adding_the_first_eV": {"r²SCAN+rVV10": -0.5, "rev-vdW-DF2": -0.49, "optB88-vdW": -0.61, "HSE06-D3(BJ)": -0.56, "ωB97M-V": -0.54, "spread": "0.12 eV (24%)"}, "loss_by_heat": {"equation": "C₆H₄N₃* + H* → benzotriazole", "doubts": ["Some of these results are doubtful; see the notes after them."], "reaction_energy_with_the_by_product_in_the_gas_eV": {"r²SCAN+rVV10": 3.75, "rev-vdW-DF2": 3.48, "optB88-vdW": 3.74, "HSE06-D3(BJ)": 3.89, "ωB97M-V": 3.9, "spread": "0.42 eV (11%)"}, "vibrations": "calculated", "log10_rate_per_molecule_per_second": {"r²SCAN+rVV10": [-28.1, -19.4, -13.6], "rev-vdW-DF2": [-24.3, -16.5, -11.4], "optB88-vdW": [-27.7, -19.0, -13.2], "HSE06-D3(BJ)": [-30.2, -21.1, -15.0], "ωB97M-V": [-30.6, -21.4, -15.2], "spread": [6.3, 4.9, 3.8]}, "notes_on_the_results": {"doubts": ["Its path passes through a minimum at -0.18 eV in r²SCAN+rVV10, and its rate includes the wait there, with another state's vibrations standing in for that minimum's.", "Its saddle is very loose, or another motion's.", "The layer is crowded, in that its weakest molecule gains 0.5 eV less than a lone one in r²SCAN+rVV10. Any one molecule's loss can relieve that, so a fast loss may only thin the layer."]}}, "loss_by_H₂O": {"equation": "C₆H₄N₃* + H₂O → benzotriazole + OH*", "doubts": ["Some of these results are doubtful; see the notes after them."], "reaction_energy_with_the_by_product_in_the_gas_eV": {"r²SCAN+rVV10": -0.33, "rev-vdW-DF2": -0.32, "optB88-vdW": -0.14, "HSE06-D3(BJ)": -0.17, "ωB97M-V": -0.24, "spread": "0.19 eV (58%)"}, "vibrations": "calculated", "log10_rate_per_molecule_per_second": {"r²SCAN+rVV10": [-13.1, -10.5, -8.6], "rev-vdW-DF2": [-13.4, -10.7, -8.8], "optB88-vdW": [-12.9, -10.3, -8.5], "HSE06-D3(BJ)": [-14.9, -11.9, -9.8], "ωB97M-V": [-13.3, -10.6, -8.7], "spread": [2.0, 1.6, 1.3]}, "notes_on_the_results": {"doubts": ["One of its bonds parts where no saddle was located, so its saddle is that of another stage.", "The layer is crowded, in that its weakest molecule gains 0.5 eV less than a lone one in r²SCAN+rVV10. Any one molecule's loss can relieve that, so a fast loss may only thin the layer."]}}}}, "precursor_on_a_full_layer": {"W(110)": {"cell": "1.48 nm², with 126 atoms in the slab and its layer, 2×2 k-points and a cutoff of 510 eV", "whole_molecule": {"held_by": "hydrogen bonding of its N to an inhibitor's H", "shortest_distances_Å": {"its N to an inhibitor's H": 2.35}, "height_of_its_Hf_above_the_undisturbed_layer's_highest_heavy_atom_Å": 1.6, "bader_charge_of_the_bound_molecule_e": 0.02, "binding_energy_eV": {"r²SCAN+rVV10": -1.12, "rev-vdW-DF2": -0.94, "optB88-vdW": -1.25, "spread": "0.31 eV (28%)"}, "vibrations": "estimated", "desorption": {"log10_prefactor_per_second_at_250_C": 19.1, "log10_rate_constant_per_second": {"r²SCAN+rVV10": [7.0, 9.3, 10.9], "rev-vdW-DF2": [9.2, 11.1, 12.4], "optB88-vdW": [5.5, 8.1, 9.9], "spread": [3.7, 3.0, 2.5]}}}, "fastest_reaction_by_r²SCAN+rVV10_at_250_C": {"equation": "[C₆H₄N₃]H* + Hf(NMe₂)₄ → [C₆H₄N₃]Hf(NMe₂)₃* + HNMe₂, where the inhibitor's group is in square brackets", "sort": "an attack at the inhibitor's own N–H", "lengths_at_its_top_Å": {"N–H, parting": 1.22, "H–N, forming": 1.39, "Hf–N, forming": 3.72}, "reaction_energy_with_the_by_product_in_the_gas_eV": {"r²SCAN+rVV10": -1.06, "rev-vdW-DF2": -0.78, "optB88-vdW": -0.93, "spread": "0.28 eV (26%)"}, "desorption_barrier_of_the_by_product_eV": {"r²SCAN+rVV10": 0.66, "rev-vdW-DF2": 0.57, "optB88-vdW": 0.72, "spread": "0.15 eV (23%)"}, "vibrations": "estimated", "log10_prefactor_per_second_at_250_C": 10.4}, "other_reactions": [{"equation": "Hf(NMe₂)₄ → C₈H₂₃HfN₄* + H*, by C–H scission", "r²SCAN+rVV10": {"reaction_energy_eV": -0.75}}, {"equation": "Hf(NMe₂)₄ → Hf(NMe₂)₃* + NMe₂*", "r²SCAN+rVV10": {"reaction_energy_eV": -1.4}}]}, "Si₃N₄": {"not_searched": ["The clean face's reaction Hf(NMe₂)₄ → HfC₈H₂₄N₄*, with new covalent bonds, with further changes of bonds wasn't searched here."], "whole_molecule": {"held_by": "no bond or hydrogen bond, going by distances", "shortest_distances_Å": {"its N to an inhibitor's H": 2.33}, "height_of_its_Hf_above_the_undisturbed_layer's_highest_heavy_atom_Å": 2.1, "bader_charge_of_the_bound_molecule_e": 0.01, "binding_energy_eV": {"r²SCAN+rVV10": -0.73, "rev-vdW-DF2": -0.61, "optB88-vdW": -0.95, "HSE06-D3(BJ)": -0.75, "ωB97M-V": -0.85, "spread": "0.34 eV (47%)"}, "vibrations": "estimated", "desorption": {"log10_rate_constant_per_second": {"r²SCAN+rVV10": [11.7, "at once", "at once"], "rev-vdW-DF2": ["at once", "at once", "at once"], "optB88-vdW": [9.1, 11.1, 12.3], "HSE06-D3(BJ)": [11.5, 13.0, "at once"], "ωB97M-V": [10.3, 12.0, 13.1]}}}}}, "precursor_on_a_layer_with_one_molecule_missing": {"W(110)": {"cell": "1.48 nm², with 112 atoms in the slab and its layer, 2×2 k-points and a cutoff of 510 eV", "not_searched": ["No further reaction was searched, since in the learned potential the precursor reacts freely with the face itself."], "whole_molecule": {"held_by": "bonding of its Hf to the face's W and bonding of its N to the face's W", "shortest_distances_Å": {"its Hf to the face's W": 3.04}, "height_of_its_Hf_above_the_undisturbed_layer's_highest_heavy_atom_Å": 0.4, "bader_charge_of_the_bound_molecule_e": -0.28, "binding_energy_eV": {"r²SCAN+rVV10": -2.44, "rev-vdW-DF2": -1.83, "optB88-vdW": -1.83, "spread": "0.61 eV (25%)"}, "vibrations": "estimated", "desorption": {"log10_prefactor_per_second_at_250_C": 25.8, "log10_rate_constant_per_second": {"r²SCAN+rVV10": [-2.5, 2.9, 6.5], "rev-vdW-DF2": [4.8, 8.8, 11.5], "optB88-vdW": [4.8, 8.8, 11.5], "spread": [7.3, 5.9, 5.0]}}}, "fastest_reaction_by_r²SCAN+rVV10_at_250_C": {"equation": "Hf(NMe₂)₄ → C₈H₂₃HfN₄* + H*, by C–H scission", "sort": "scission of one of its C–H bonds", "lengths_at_its_top_Å": {"C–H, parting": 1.46}, "reaction_energy_eV": {"r²SCAN+rVV10": -3.2, "rev-vdW-DF2": -2.52, "optB88-vdW": -2.45, "spread": "0.75 eV (23%)"}, "vibrations": "estimated", "log10_prefactor_per_second_at_250_C": 13.2}}}, "comparison": {"about": "These are calculated steps on ideal slabs, and no forecast of whether or where a film grows, even where the methods agree. A rule that we built on such steps called 22 of 50 published cases of selective deposition rightly (44%), where always saying “no selectivity” gets 25. What follows comes from the same states as the rates above. The precursor's uptake is how often an empty site gains it for at least a second. Where the bound molecule stays that long, every collision is assumed to count, less any that a calculated saddle before that state turns back. Otherwise it's the collisions times the chance of its likeliest reaction that leaves its central atom there. It has a range where a product can fall back or carry that atom off, or where the whole molecule, if it ignored its neighbours, would fill most sites but leaves within a second, as the further step that uses that state up takes a second or no time. Where r²SCAN+rVV10 has a by-product leave within that second, its calculated exit is the further step, and gives no range. By our own criterion the inhibitor stays where a lone molecule takes the layer's form within 100 s at 100 Pa, and then can't return to the gas within a second. A form that loses an H to a metal, or an acidic one to a bare metallic nitride's N or a metal's adsorbed O (whose hop to the metal is assumed), stays instead unless it's over 0.2 eV uphill in free energy, with that H adsorbed or gone as H₂ at 0.1 Pa, and always where we lack the H's energy. The layer is then taken to be complete, unless heat removes one of its molecules, or takes one over the top of a scission on a metal (other than a β hydrogen's), within a second, which may only thin it, and the precursor then has no rate. Nor has it where a form that wouldn't last crosses such a top, or loses one of two fragments other than H, sooner than it returns to the gas. Otherwise, where no form stays the surface is taken to be clean, though a few molecules may still break there, and where only another form does, whose layer wasn't calculated, the precursor has no rate. A layer is full by our own cut-off on what a further molecule gains, and a missing molecule's site is as it was before the inhibitor came. Further bonds, cross-links and reactions of a molecule's leftover ligands are left out, and only a few sorts of loss were searched. A form that has given off a by-product is assumed not to return, though on a hydroxylated oxide it might, by taking a neighbouring OH's proton.", "the_inhibitor's_fate": {"W(110)": {"note": "These leave out its decomposition, which has no calculated rate.", "r²SCAN+rVV10": ["stays unless it decomposes", "stays unless it decomposes", "stays unless it decomposes"], "rev-vdW-DF2": ["stays unless it decomposes", "stays unless it decomposes", "stays unless it decomposes"], "optB88-vdW": ["stays unless it decomposes", "stays unless it decomposes", "stays unless it decomposes"]}, "Si₃N₄": {"r²SCAN+rVV10": ["stays", "stays", "stays"], "rev-vdW-DF2": ["stays", "stays", "stays"], "optB88-vdW": ["stays", "stays", "stays"], "HSE06-D3(BJ)": ["reacts too slowly to stay", "stays", "stays"], "ωB97M-V": ["stays", "stays", "stays"]}}, "log10_of_the_precursor's_uptake_on_W(110)_over_that_on_Si₃N₄": {"without the inhibitor": {"r²SCAN+rVV10": [0.8, 2.3, 3.5], "rev-vdW-DF2": [3.5, 4.9, 5.8], "optB88-vdW": [0.3, 1.9, 3.3], "spread": [3.2, 3.0, 2.5]}}, "at_250_C": {"the inhibitor": "By r²SCAN+rVV10, on W(110) the inhibitor stays unless it decomposes, and on Si₃N₄ it stays. On W(110) one more molecule would still lower the free energy, by about 1.3 eV, so a real layer is probably denser, and may block better. On W(110) no rate is given for the layer's loss by heat or H₂O.", "without the inhibitor": "By r²SCAN+rVV10, on W(110) the precursor binds by 4.0 eV and stays, and is assumed to be taken up at every collision, which is an upper limit, as any barrier on its way in is left out. On Si₃N₄ the precursor is taken up by reacting (N–H* + Hf(NMe₂)₄ → N–Hf(NMe₂)₃* + HNMe₂), at about 10^2 s⁻¹. Its calculated uptake is at least tenfold faster on W(110) by all 3 methods. It's over 1 s⁻¹ on both by r²SCAN+rVV10 and optB88-vdW."}}, "run_times": {"about": "Measured hours of all the calculations that this pair draws on, most of which other records share. A card is a GPU.", "programs": ["dft", "dft", "PET-MAD-S 1.6.0", "simple-dftd3 1.7"], "r²SCAN+rVV10": {"core_hours": 935.31}, "rev-vdW-DF2": {"core_hours": 104.24}, "optB88-vdW": {"core_hours": 104.2}, "HSE06-D3(BJ)": {"core_hours": 12.59, "card_hours": 0.18}, "ωB97M-V": {"core_hours": 36.64, "card_hours": 0.37}, "searches, and other runs": {"core_hours": 528.81, "card_hours": 0.31}}}